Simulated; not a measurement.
{"formula": "CsAuF3", "space_group": "C2/m", "property": "Mössbauer parameters", "of": {"nucleus": "197Au"}, "method": {"name": "r²SCAN", "program": "dft", "known_error": "Those of linear gold(I) were 11 to 38% too small, and those of square-planar gold(III) up to 1.9 mm/s off, most of all where the measured one is near zero."}, "notes": ["Spin–orbit coupling is left out, which can move the gradients at and beside Au. In our tests it moved some heavy elements' by next to nothing, and Bi's in Bi₂Se₃ by over half.", "The remaining notes are on the crystal's structure and ground state.", "In our tests on compounds of Rh, Ir, Pd, Pt or Au with oxygen or a halogen, the gap in r²SCAN was typically 30 to 50% narrower than HSE06's, which may itself be too wide.", "With spin–orbit coupling a gap in r²SCAN is usually too narrow, so it needn't be nearer the real one than the gap without."], "values": {"sites": {"Au1": {"isomer_shift_mm_per_s": null, "quadrupole_splitting_mm_per_s": -2.55, "Vzz_1e21_V_per_m2": -23.8, "asymmetry": 0.25, "Vzz_axis": "towards a neighbouring F"}, "Au2": {"isomer_shift_mm_per_s": null, "quadrupole_splitting_mm_per_s": -2.02, "Vzz_1e21_V_per_m2": -19.0, "asymmetry": 0.05, "Vzz_axis": "at 89° to its shortest bond (to F)"}}}, "structure": {"cell": {"a": 11.43, "b": 6.388, "c": 7.028, "beta": 125.58}, "sites": [["Cs", "4i", 0.253, 0, 0.7624], ["Au", "2a", 0, 0, 0], ["Au", "2d", 0, 0.5, 0.5], ["F", "4i", 0.2105, 0, 0.146], ["F", "8j", 0.0204, 0.2841, 0.3236]], "relaxed_in": "r²SCAN", "starting_structure": "a calculated one from the Open Quantum Materials Database"}, "ground_state": {"method": "r²SCAN", "program": "dft", "energy_above_hull_meV_per_atom": 39, "magnetic_order": "none"}, "notes_on_the_results": {"notes": ["The parameters are for atoms at rest. Velocities are for the γ ray of 77.3 keV. The splitting has the sign of eQVzz, for the ground level's tabulated quadrupole moment Q of +547 mb (Stone, IAEA, INDC(NDS)-0833, 2021). A site's number counts its element's sites in the structure's order.", "At Au1 the isomer shift comes out as −0.40 mm/s.", "At Au2 the isomer shift comes out as −1.01 mm/s.", "By Löwdin's projections in the DFT code, Au1's d orbitals hold 9.48 electrons, and dxy + dx²−y² − (dxz + dyz)/2 − dz² is +0.41, with z along the axis of Vzz; Au2's d orbitals hold 8.91 electrons, and dxy + dx²−y² − (dxz + dyz)/2 − dz² is −0.82, with z along the axis of Vzz. These counts move charge from anions to cations, so they compare only between sites with like neighbours, and to about 0.03 electron. A positive imbalance makes Vzz more positive, but uneven p orbitals, which aren't counted, often outweigh it.", "The isomer shift is against a source in Pt, from the density at the nucleus by a straight line that is fitted to the measured shifts of 12 sites. It misses those by nearly a fifth of their range, so the shift isn't given as a value."]}, "run_times": {"this_property": ["r²SCAN single point with electric field gradients (10 atoms, 192 k-points): 15 s on 4 vCPUs (Intel Xeon).", "r²SCAN single point (10 atoms, 192 k-points): 27 s on 4 vCPUs (Intel Xeon).", "Together these used 2.8 vCPU-minutes."]}}